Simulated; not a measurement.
{"formula": "Ag6SbAsS6", "space_group": "R3", "property": "elastic stiffness", "method": {"name": "r²SCAN, from the stresses under strains of about 1% with the atoms relaxed, at 0 K", "program": "dft", "known_error": "In our tests of r²SCAN on semiconductors and insulators without moments, the bulk modulus was typically 6% from the measured one (167 crystals), and the shear modulus 4%, mostly too high (57)."}, "notes": ["The constants are the independent ones, in Voigt's notation, with x along a and y in the plane of a and b.", "The first three moduli are a polycrystal's, as Hill's means of Reuss's and Voigt's bounds, and they give the sound speeds and the Debye temperature. The hydrostatic bulk modulus is a single crystal's, in the limit of zero pressure. The minimum conductivity is Cahill's estimate of what vibrations alone would carry in the same solid fully disordered, at high temperature, and isn't the crystal's.", "An elastically stable crystal can still have unstable vibrations.", "The values leave out spin–orbit coupling.", "The remaining notes are on the crystal's structure and ground state.", "r²SCAN puts Cu's and Ag's filled d levels too high, so such a compound's gap is typically 0.6 to 1.1 eV too narrow, and can close."], "structure": {"cell": {"a": 10.862, "c": 9.166}, "sites": [["Ag", "9b", 0.027, 0.6111, 0], ["Ag", "9b", 0.0453, 0.4046, 0.4709], ["Sb", "3a", 0, 0, 0.1154], ["As", "3a", 0, 0, 0.6011], ["S", "9b", 0.2137, 0.1028, 0.4823], ["S", "9b", 0.2098, 0.7704, 0.648]], "relaxed_in": "r²SCAN", "starting_structure": "a calculated one from the Materials Project"}, "values": {"bulk_modulus_GPa": 31.6, "shear_modulus_GPa": 9.6, "young_modulus_GPa": 26.1, "poisson_ratio": 0.36, "elastically_stable": true, "elastic_constants_GPa": {"C11": 53.1, "C12": 24.4, "C13": 27.6, "C33": 31.2, "C44": 9.4, "C14": -1.4, "C15": 0.1}, "density_g_per_cm3": 5.51, "hydrostatic_bulk_modulus_GPa": 30.3, "bulk_modulus_bounds_GPa": [30.3, 33.0], "shear_modulus_bounds_GPa": [8.7, 10.5], "universal_anisotropy_index": 1.1, "bulk_over_shear_modulus": 3.3, "young_moduli_along_x_y_z_GPa": [28.5, 28.5, 11.5], "linear_compressibilities_along_x_y_z_per_TPa": [4.02, 4.02, 24.9], "longitudinal_sound_speed_km_per_s": 2.84, "transverse_sound_speed_km_per_s": 1.32, "mean_sound_speed_km_per_s": 1.49, "debye_temperature_K": 157, "minimum_lattice_thermal_conductivity_W_per_m_K": 0.38}, "ground_state": {"method": "r²SCAN", "program": "dft", "energy_above_hull_meV_per_atom": 7, "magnetic_order": "none"}, "run_times": {"this_property": ["r²SCAN relaxation in a fixed cell for the elastic constants, 5 runs (14 atoms, 80 k-points): from 14 s (3 steps) to 60 s (8 steps) on 16 vCPUs (AMD EPYC), summing to 4.0 min."]}}